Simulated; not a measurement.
{"formula": "InSb", "space_group": "F-43m", "property": "a calculation that gave no result", "of": "relaxed structure and ground state", "method": {"name": "B3LYP", "program": "dft", "in_general": "The crystal is relaxed with density functional theory in a plane-wave PAW code, using B3LYP, a hybrid functional that was fitted to molecules, with a fifth of exact exchange, with spin. DFT starts from a learned potential's guess (PET-MAD or PET-OMat) where that lies near the starting structure, and from the starting structure too where the guess goes far. A few collinear magnetic orders are tried wherever a moment survives, and the relaxation keeps the starting symmetry unless such an order lowers it. All this is at 0 K, for perfectly ordered crystals, without zero-point energy, spin–orbit coupling, a Hubbard U or long-range dispersion forces. Here r²SCAN relaxes each crystal first and searches its magnetic orders. B3LYP then relaxes it again on a coarser k-mesh, and its energy is corrected to the usual mesh by the change that r²SCAN shows between the two. In HSE06, where we tested it, that leaves an error of about 2 meV per atom in an insulator, and up to 20 in a metal. Where both functionals give a crystal no moments and a gap of over 0.15 eV, and r²SCAN shows that the coarser mesh displaces its structure, that is corrected in the same way."}, "notes": ["Its times may leave out other runs that it had begun."], "structure": {"relaxed_in": null, "starting_structure": "a measured one from the Crystallography Open Database", "before_relaxation": {"space_group": "F-43m", "cell": {"a": 6.487}, "sites": [["In", "4a", 0, 0, 0], ["Sb", "4c", 0.25, 0.25, 0.25]]}}, "notes_on_the_results": {"notes": ["Elemental Sb couldn't be calculated in B3LYP, for the formation energy, and our set-up then gave none of the crystal's values."]}}